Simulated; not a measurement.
{"material": "amorphous As₁₉Se₈₁", "family": "infrared chalcogenide glasses", "design": {"base": "Se", "second": "As", "second_percent": 19, "third": null, "third_percent": 0, "fourth": null, "fourth_percent": 0}, "nominal_atomic_percent": {"As": 19.0, "Se": 81.0}, "method": "One cell of this glass, which learned potentials quenched from the melt and DFT then relaxed. One cell's values scatter about the glass's. The melts were cooled under a load, which was chosen to bring six trial glasses near their measured densities. So fast a quench leaves more disorder than a real glass has, and the composition may really crystallise or unmix. VASP then calculated the cells in r²SCAN+rVV10 at one k-point, without spin. A cell counts as relaxed if no force is over 0.15 eV/Å. A learned potential proposes how the ions follow a strain or a field, and directions in which it slides are pinned. That can leave one cell's modulus a fifth too high. The moduli are Voigt's averages, an upper bound. Neighbours are counted within 0.4 Å of the sum of their covalent radii but not across four-membered rings, and their means are over the atoms. The mean bond length averages each kind of bond's median. The formation energy is from the elements' crystals and molecules, whose runs had their own cutoff and k-meshes, with no correction. The electrons' responses are plain r²SCAN's. The spectrum is of independent electrons on a finer mesh, with the empty bands raised by HSE06's shift. Tauc's line is fitted where α is 100,000 to 400,000 per cm. The index is at 1550 nm, from that spectrum alone. The index leaves out the defects' absorption, below the Tauc gap or under 0.25 eV in r²SCAN. A nearly gapless cell's index can be a fifth from the others'.", "check_against_measurements": {"summary": "Against measurements on chalcogenide films and glasses, this method's mean error, and its root-mean-square error in a change, were: density 3% low and 4% (32 cases, and 1 with no value); Young's modulus 14% low and 20% (32 cases); index 7% high and 11% (18 cases); dielectric constant κ 4% high and 24% (8 cases, and 2 with no value); Tauc gap 22% low and 29% (27 cases). Over amorphous materials of all sorts, they were 1% high and 2% for 50 bond lengths, and 1% high and 13% for 53 coordination numbers. Between like materials the Tauc gap did no better than predicting no change. There were too few cases to judge dielectric constant κ. No formation energy or thermal conductivity was compared.", "properties": {"density": {"bar": "met", "least_change_taken_as_resolved": "10%"}, "Young's modulus": {"bar": "missed, with an error in a change of 20%, against a bar of 13% and 44% for predicting no change", "least_change_taken_as_resolved": "22%"}, "refractive index": {"bar": "missed, with an error in a change of 11%, against a bar of 3.5% and 22% for predicting no change", "least_change_taken_as_resolved": "13%"}, "mean bond length": {"bar": "missed, with an error in a change of 2.7% among films, against a bar of 2% and 22% for predicting no change", "least_change_taken_as_resolved": "4%"}, "mean coordination number": {"bar": "missed, with an error in a change of 13% (15% among films), against a bar of 10% and 69% for predicting no change", "least_change_taken_as_resolved": "17%"}}, "failed": {"Tauc gap, between like materials": "an error in a change of 29%, against a bar of 9% and 24% for predicting no change"}}, "atoms_in_the_cell": {"As": 18, "Se": 79}, "density_g_per_cm3": 4.265, "youngs_modulus_gpa": 10.375, "mean_coordination": 2.186, "mean_bond_length_angstrom": 2.391, "formation_energy_ev_per_atom": 0.036, "bulk_modulus_gpa": 9.233, "shear_modulus_gpa": 3.952, "failures": [], "structure_from_the_learned_potential": {"cubic_cell_side_angstrom": 14.213, "positions_angstrom": {"As": [[6.419, 10.729, 12.607], [0.346, 11.935, 5.111], [7.309, 2.347, 9.361], [4.349, 5.548, 10.248], [6.893, 4.413, 1.471], [3.356, 12.763, 8.679], [11.945, 6.417, 8.162], [11.98, 7.166, 13.904], [9.454, 10.651, 11.235], [13.355, 10.202, 11.916], [9.339, 8.556, 8.223], [11.829, 12.971, 2.274], [10.367, 0.684, 8.78], [7.671, 5.504, 10.99], [3.981, 4.691, 3.101], [11.59, 3.01, 0.165], [3.383, 2.554, 10.123], [8.376, 0.683, 4.337]], "Se": [[4.786, 1.126, 3.882], [13.946, 13.43, 3.324], [8.543, 10.693, 8.993], [12.375, 10.86, 1.18], [14.072, 11.192, 9.844], [2.176, 10.802, 7.787], [3.627, 9.24, 2.311], [14.209, 3.432, 5.101], [12.583, 3.529, 10.251], [1.831, 5.238, 2.237], [6.468, 3.364, 11.377], [9.786, 2.109, 1.53], [11.174, 13.246, 10.371], [6.755, 2.41, 4.209], [7.975, 2.681, 0.135], [7.634, 6.093, 5.303], [8.903, 5.124, 8.877], [7.354, 13.36, 5.936], [5.268, 14.213, 12.944], [2.205, 0.421, 7.565], [1.53, 5.044, 5.852], [11.671, 1.052, 5.166], [11.389, 13.08, 5.91], [6.197, 0.203, 9.278], [4.054, 8.815, 0.054], [12.504, 7.162, 2.037], [1.259, 9.794, 2.064], [1.263, 1.749, 9.26], [6.868, 10.634, 4.043], [3.38, 7.571, 9.293], [4.102, 4.038, 8.366], [0.085, 0.44, 0.509], [9.787, 6.086, 14.015], [0.451, 8.314, 11.19], [11.541, 5.05, 2.749], [2.448, 13.283, 10.835], [2.692, 11.218, 12.003], [6.589, 9.451, 6.163], [6.418, 14.104, 0.788], [5.698, 7.432, 5.505], [0.857, 7.074, 13.119], [3.64, 10.895, 5.944], [8.076, 12.413, 12.105], [5.47, 8.678, 9.287], [2.534, 4.428, 11.407], [13.408, 5.367, 13.169], [13.989, 1.186, 12.512], [9.843, 4.937, 11.933], [12.237, 2.144, 8.317], [8.013, 8.96, 12.279], [7.223, 9.026, 2.411], [3.019, 13.302, 1.545], [12.228, 4.668, 4.961], [6.649, 6.238, 14.001], [11.953, 11.535, 8.941], [5.095, 12.239, 1.427], [13.39, 7.842, 6.871], [9.644, 2.177, 5.709], [0.316, 9.706, 4.16], [11.597, 8.16, 5.377], [5.647, 0.368, 6.973], [9.524, 8.555, 2.254], [2.614, 12.616, 4.668], [5.306, 10.748, 10.38], [1.419, 6.602, 4.091], [3.156, 0.572, 13.808], [10.452, 12.001, 4.015], [10.399, 9.834, 6.456], [7.471, 4.539, 7.047], [11.153, 8.065, 9.782], [10.271, 10.087, 0.527], [4.721, 3.441, 1.207], [13.422, 2.377, 1.602], [11.678, 1.182, 12.775], [9.27, 1.743, 10.613], [4.307, 6.537, 13.731], [13.766, 5.264, 9.236], [3.392, 2.841, 4.683], [0.742, 11.354, 13.325]]}}, "structure_relaxed_by_dft": {"cubic_cell_side_angstrom": 14.349, "positions_angstrom": {"As": [[6.634, 10.437, 13.01], [0.387, 11.531, 4.806], [7.357, 2.36, 9.608], [4.121, 5.544, 10.507], [7.252, 4.063, 1.266], [3.252, 12.592, 9.012], [12.129, 6.658, 8.031], [11.766, 7.416, 13.898], [9.456, 10.357, 11.192], [13.31, 10.805, 12.021], [9.492, 8.631, 7.987], [12.357, 13.247, 2.362], [10.222, 1.024, 8.571], [7.459, 5.631, 11.299], [4.04, 3.946, 2.787], [11.742, 2.79, 14.115], [3.138, 2.495, 10.332], [8.111, 1.288, 4.569]], "Se": [[4.88, 0.624, 3.974], [0.346, 13.029, 2.923], [8.166, 10.271, 9.151], [12.255, 11.037, 1.316], [13.921, 12.556, 10.476], [1.436, 11.058, 8.507], [3.986, 9.269, 1.909], [14.044, 4.013, 5.166], [12.786, 3.593, 10.092], [1.906, 4.56, 1.886], [6.384, 3.367, 11.561], [10.017, 1.835, 1.132], [10.534, 13.237, 9.734], [6.119, 2.433, 5.092], [8.275, 2.527, 14.025], [7.21, 6.191, 5.598], [8.639, 5.549, 9.095], [7.901, 13.683, 6.13], [5.511, 14.065, 13.221], [2.561, 0.323, 7.893], [1.551, 5.418, 5.434], [11.454, 1.934, 4.514], [12.136, 0.03, 5.703], [6.649, 0.041, 9.655], [4.18, 8.426, 14.065], [12.545, 7.344, 1.836], [1.654, 9.814, 1.741], [1.148, 1.594, 9.269], [6.665, 10.663, 4.274], [3.146, 7.622, 9.717], [3.878, 4.017, 8.617], [0.53, 1.043, 0.635], [9.924, 5.849, 14.208], [0.31, 9.006, 11.082], [11.531, 5.314, 2.636], [2.942, 13.419, 11.272], [2.613, 11.406, 12.466], [6.584, 9.651, 6.426], [6.972, 14.126, 0.758], [5.424, 7.677, 6.014], [0.537, 7.672, 12.994], [2.794, 10.143, 6.774], [8.252, 12.128, 12.305], [5.282, 8.649, 9.618], [2.33, 4.374, 11.668], [13.346, 5.895, 12.898], [0.214, 1.482, 12.705], [9.777, 5.203, 11.929], [12.438, 1.986, 8.353], [8.203, 8.694, 12.467], [7.304, 8.946, 2.809], [3.751, 13.002, 1.928], [12.196, 5.442, 4.87], [6.889, 6.151, 14.332], [12.341, 12.111, 8.781], [5.923, 12.168, 1.539], [13.599, 8.244, 6.943], [9.581, 2.882, 5.608], [0.511, 9.344, 3.698], [11.888, 8.896, 5.45], [6.009, 14.129, 7.405], [9.623, 8.794, 2.561], [2.75, 11.867, 5.168], [5.242, 10.59, 10.928], [1.732, 6.415, 3.32], [3.586, 0.231, 0.098], [11.235, 12.618, 4.412], [10.497, 10.37, 6.634], [7.173, 4.699, 7.394], [11.222, 8.222, 9.666], [10.045, 10.474, 0.872], [5.133, 3.041, 0.852], [13.448, 2.708, 1.518], [12.307, 0.866, 12.72], [9.514, 1.993, 10.631], [4.481, 6.111, 14.149], [13.889, 5.414, 9.121], [2.98, 1.925, 3.616], [0.566, 11.764, 13.57]]}}, "run_times": ["melt and quench on a learned NEP in LAMMPS, and an anneal on PET-MAD-S 1.6, 6 runs (97 to 104 atoms): 730 to 1,143 s each on 4 vCPUs (AMD EPYC, Intel Xeon).", "r²SCAN+rVV10 relaxation in VASP, 6 runs (97 to 104 atoms): 579 to 2,562 s each on 16 vCPUs (AMD EPYC, Intel Xeon).", "r²SCAN response to a field in VASP, with no result: 133 s on 16 vCPUs (AMD EPYC).", "r²SCAN+rVV10 elastic constants in VASP, 6 runs (97 to 104 atoms): 754 to 1,351 s each on 16 vCPUs (AMD EPYC, Intel Xeon).", "HSE06 levels in VASP, 4 runs (97 to 104 atoms): 149 to 448 s each on 16 vCPUs (AMD EPYC, Intel Xeon).", "r²SCAN optical spectrum in VASP, 4 runs (97 to 104 atoms): 390 to 677 s each on 16 vCPUs (AMD EPYC, Intel Xeon).", "r²SCAN response to a field in VASP, 3 runs (97 to 103 atoms): 2,154 to 2,893 s each on 16 vCPUs (AMD EPYC).", "r²SCAN+rVV10 force constants in VASP, 2 runs (97 to 103 atoms): 722 to 818 s each on 16 vCPUs (AMD EPYC)."]}